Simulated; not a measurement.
{"step": "Co(CH3NC(CH3)NCH2)(Me-amd)* → Co(Me-amd)* + CH3NC(CH3)NCH2*", "abbreviations": {"Me-amd": "N,N'-dimethylacetamidinate, C4H9N2"}, "face": "CoSi(100)", "about": "Part of a network of reactions for the thermal atomic layer deposition of CoSi on itself. The slab was cut from the crystal at rev-vdW-DF2's lattice (a = 4.419 Å), and is 7.5 Å thick, with its lowest 50% of atoms held and Co and Si outermost. In rev-vdW-DF2 it had the lowest surface energy, by only 1 to 3%, of 29 endings of 6 low-index faces that aren't polar, each in its smallest cell, at chemical potentials midway between those of the film's equilibria with its two neighbouring solids. In rev-vdW-DF2's tests of this slab with Cl, CO and an adatom, a finer k-mesh than the energies' moved an energy of adsorption by up to 0.008 eV (0.5%), a wider cell (where the site was the same) by 0.005 eV (0.3%), and more held layers by 0.01 eV (0.7%), where the percentages are of those energies' mean size. The clean slab has no moment in rev-vdW-DF2, but r²SCAN+rVV10 has a magnetic state that is 20 meV an atom lower, which isn't used.", "method": "Plane-wave PAW DFT in our DFT code. rev-vdW-DF2 made the structures and vibrations, from starts that learned potentials proposed, and r²SCAN+rVV10, optB88-vdW and RPBE are single points on those structures. optB88-vdW is close kin to rev-vdW-DF2, so their agreement shows little, and RPBE has no dispersion, so it binds large fragments too weakly. A star marks what is adsorbed. Each fragment is alone in its cell on a clean face, where a film that grows is crowded and rough. Energies are electronic, with no zero-point energy unless they say so. The slab is Co64Si64, with its lowest 64 atoms held, in a cell of 1.56 nm² by 25 Å, with a dipole correction. Its k-mesh is 2×2 shifted for structures and 2×2 shifted for energies, which are extrapolated from a Gaussian smearing of 0.2 eV. Each energy had a search for lower electronic states. rev-vdW-DF2's also tested for a magnet, and the other methods have spin only where it found one. Wavenumbers are with the slab held still, so by the reduced mass the stretch of a bond to one of its atoms is too low, by up to about half where that atom is much the lighter. Reactants and products are each at their lowest found, and apart, from runs that aren't among those timed here. Atoms count as bonded within 1.22 times the sum of their covalent radii plus 0.1 Å, and hollows of different stacking aren't told apart.", "search": "The learned potential PET-MAD began 64 scans, and refined the lowest. Another learned potential climbed from 32 copies of the lowest tops. DFT tried 2 of the lowest paths, and a lower one may exist. Moves between sites and conformers are taken to be faster than the step. One calculator jumped between all these structures, which is the likely cause of any warning on its trajectory's energy.", "known_errors": ["Against 15 barriers of small molecules on Ru, Rh, Ir and NiAl, derived from measurements (three are those of functionals that match molecular beams, one of them RPBE), the mean absolute error was 0.41 eV (46% of the mean size) in rev-vdW-DF2, 0.50 (55%) in r²SCAN+rVV10, 0.35 (39%) in optB88-vdW and 0.16 (18%) in RPBE. On average rev-vdW-DF2 put the 7 from the gas 0.56 eV (77%) too low, the 5 splittings on the surface 0.29 eV (31%) too low and the 3 recombinations 0.28 eV (22%) too high. In rev-vdW-DF2, 29 differences between them of over 0.2 eV (0.87 on average) were 58% off, and 86% had the right sign. So rev-vdW-DF2 missed our pass mark (0.2 eV and 25%, with differences under 50% off and 85% right in sign). RPBE met it. Trends between faces are barely tested. No measured case had a halogen, a precursor or a large ligand, or was on Mo or a silicide.", "In all 26 whole reactions that were checked against tabulated enthalpies (of metal halides, carbonyls and RuO₄), all four methods put the way from the gaseous precursor to the film too far uphill, by a mean 1.6 to 1.9 eV a molecule (47% to 57% of the mean size). Their spread doesn't show this error, and how it's shared among the steps is unknown.", "A random 162 steps were searched again on PET-MAD alone, about three times as hard and from another seed. In rev-vdW-DF2 its top was over 0.1 eV lower (about 14% of a typical barrier) in 24, and that much higher in 11. Only 10 of the lower ones were converged saddles that lead to the products, and those were at most 0.5 eV lower.", "As a test of the program alone, VASP made r²SCAN+rVV10 single points on the same structures for 1099 steps of smaller fragments without spin. Its barriers differed from our DFT code's by a mean 0.004 eV (0.6% of their mean size), and by at most 0.03."], "outcome": "On the lowest proposed path DFT found no saddle, and its products relaxed straight back to the reactants. The path may rise further, so the barrier is a lower bound for it. The top is no stationary point: DFT relaxed it with its reacting coordinates held where PET-MAD's path was highest, and with springs on any other bond within the adsorbate that was about to part.", "top_above_the_reactants_eV": {"rev-vdW-DF2": 0.43, "r²SCAN+rVV10": 0.55, "optB88-vdW": 0.37, "RPBE": 0.17, "range": "0.38 eV, 100% of their mean size (0.18 eV without RPBE)"}, "reaction_energy_eV": {"rev-vdW-DF2": 0.02, "r²SCAN+rVV10": 0.12, "optB88-vdW": -0.03, "RPBE": -0.37, "range": "0.49 eV, 363% of their mean size (0.15 eV without RPBE)", "signs": "differ, but only by RPBE's"}, "rates": {"about": "By transition-state theory, at kT/h over the highest in free energy of the top and the two sides, with no tunnelling, diffusion or count of equivalent paths. Where two fragments meet, a constant is per site, and is to be multiplied by both coverages. The adsorbate's atoms vibrate harmonically on a rigid slab, with imaginary modes and those under 50 cm⁻¹ raised to that, which understates the entropy of what is loosely bound.", "°C": [200, 300, 400], "forward": {"rev-vdW-DF2_zero_point_change_to_the_top_eV": 0.01, "rev-vdW-DF2_prefactor_over_the_top_at_300_°C_per_s": "4.0e+12", "log10_rate_constant_per_s": {"rev-vdW-DF2": [7.9, 8.7, 9.3], "r²SCAN+rVV10": [6.5, 7.6, 8.4], "optB88-vdW": [8.5, 9.2, 9.8], "RPBE": [10.6, 11.0, 11.2], "range": [4.1, 3.4, 2.8], "range_without_RPBE": [2.0, 1.6, 1.4]}}, "backward": {"rev-vdW-DF2_zero_point_change_to_the_top_eV": -0.02, "rev-vdW-DF2_prefactor_over_the_top_at_300_°C_per_s": "1.1e+12", "log10_rate_constant_per_s": {"rev-vdW-DF2": [7.9, 8.6, 9.1], "r²SCAN+rVV10": [7.6, 8.4, 8.9], "optB88-vdW": [8.0, 8.7, 9.2], "RPBE": [6.4, 7.4, 8.1], "range": [1.6, 1.3, 1.1], "range_without_RPBE": [0.4, 0.3, 0.3]}}}, "in_rev-vdW-DF2": {"apart": {"Co(CH3NC(CH3)NCH2)(Me-amd)*": "Co to 3 Co and 2 Si; C to 1 Co; N to 1 Si (×2); N to 1 Co (×2)", "Co(Me-amd)*": "Co to 3 Co and 2 Si; N to 1 Co; N to 1 Si", "CH3NC(CH3)NCH2*": "C to 1 Co; N to 1 Si; N to 1 Co"}, "along_the_path": {"before": {"eV_against_the_top_on_the_structures_mesh": -0.43, "parting_Co1–C2_Å": 2.27, "bonded": "Co to 3 Co and 2 Si; C to 1 Co; N to 1 Si (×2); N to 1 Co (×2)"}, "top": {"eV_against_the_top_on_the_structures_mesh": 0.0, "parting_Co1–C2_Å": 3.7, "bonded": "Co to 2 Co and 2 Si; C to 1 Co; N to 1 Si (×2); N to 1 Co (×2)"}}, "at_the_top": {"bonds_to_the_slab_Å": {"Co1–Si(s)": [2.13, 2.17], "Co1–Co(s)": [2.37, 2.66], "C2–Co(s)": [2.09], "N5–Si(s)": [1.79], "N11–Co(s)": [1.95], "N20–Co(s)": [1.95], "N26–Si(s)": [1.88]}, "own_bonds_Å": {"C2–N5": 1.47, "N5–C6": 1.34, "C6–C7": 1.5, "C6–N11": 1.34, "N11–C12": 1.46, "Co1–N20": 1.95, "C16–N20": 1.48, "N20–C21": 1.38, "C21–C22": 1.5, "C21–N26": 1.34, "N26–C27": 1.46}, "bader_charge_e": -1.93, "bader_charges_e": {"Co1": -0.28, "C2": 0.11, "N5": -1.43, "C6": 1.0, "C7": 0.02, "N11": -1.07, "C12": 0.33, "C16": 0.31, "N20": -1.05, "C21": 0.89, "C22": 0.02, "N26": -1.35, "C27": 0.32}, "work_function_eV": {"clean": 4.79, "with_it": 3.4}, "d_band_centre_of_the_bonded_atoms_when_clean_eV": -1.12, "moment_of_the_cell_μB": 0.01, "largest_move_of_a_slab_atom_Å": 0.26, "wavenumbers_cm-1": "48 57 92 103 104 106 111 122 153 157 173 183 185 207 215 238 241 246 250 268 283 307 334 359 368 396 413 435 521 533 540 561 617 620 659 793 834 936 946 989 1001 1004 1013 1057 1072 1080 1085 1103 1111 1117 1134 1140 1150 1318 1345 1351 1366 1374 1391 1399 1402 1408 1413 1421 1428 1431 1433 1436 1439 1447 1452 1469 1472 2888 2910 2911 2912 2928 2936 2941 2971 2973 2979 2993 3009 3014 3023 3033 3046 3057", "structure_Å": "Co1 0.00 0.00 1.12; C2 -2.26 -2.81 1.96; H3 -1.56 -2.61 2.78; H4 -2.74 -3.79 2.10; N5 -3.27 -1.75 1.80; C6 -3.51 -0.68 2.59; C7 -3.17 -0.75 4.05; H8 -2.34 -0.06 4.30; H9 -4.03 -0.45 4.67; H10 -2.87 -1.77 4.33; N11 -4.03 0.41 2.03; C12 -4.34 1.53 2.91; H13 -4.66 2.38 2.30; H14 -3.47 1.85 3.50; H15 -5.16 1.29 3.61; C16 1.82 1.68 2.75; H17 2.82 1.74 3.21; H18 1.68 2.54 2.08; H19 1.05 1.74 3.54; N20 1.72 0.45 1.93; C21 1.87 -0.75 2.60; C22 1.50 -0.87 4.05; H23 1.03 -1.84 4.25; H24 2.40 -0.81 4.69; H25 0.81 -0.08 4.36; N26 2.46 -1.77 1.97; C27 2.59 -3.05 2.66; H28 1.62 -3.55 2.77; H29 3.06 -2.93 3.64; H30 3.24 -3.70 2.05; Co(s) -1.80 -0.04 -0.84; Si(s) 0.32 -1.05 -0.76; Si(s) -0.34 1.79 0.01; Co(s) 2.02 0.54 0.01; Co(s) -1.20 -2.61 0.17; Si(s) -3.37 -1.51 0.03; Co(s) -4.34 0.59 0.11; Si(s) 2.98 -1.57 0.17"}}, "notes": ["Whatever has over nine atoms other than H is in a wider cell than the rest. Each energy is taken against its own cell's clean slab.", "Another path has a saddle in rev-vdW-DF2, at +2.33 eV from this top."], "doubts": ["Some of these results are doubtful; see the notes after them."], "notes_on_the_results": {"doubts": ["Co(Me-amd)* has a moment, but r²SCAN+rVV10 would make the whole slab a magnet. So that method ran without spin, and its energy includes rev-vdW-DF2's change with spin, of -0.04 eV.", "The top has a moment, but r²SCAN+rVV10 would make the whole slab a magnet. So that method ran without spin, and its energy includes rev-vdW-DF2's change with spin, of -0.00 eV."]}, "run_times": ["a search for a fragment's poses with the learned potential PET-MAD (158 atoms): 2,921 s on 16 vCPUs (Intel Xeon).", "a search for a step's saddles with the learned potential PET-MAD (158 atoms): 5,458 s on 16 vCPUs (AMD EPYC).", "rev-vdW-DF2 search for a saddle and its ends in our DFT code, with the learned potential PET-MAD choosing the steps, 2 runs (158 atoms): 2,141 to 12,175 s each on 16 vCPUs (AMD EPYC).", "rev-vdW-DF2 relaxation of a slab in our DFT code (128 atoms): 64 s on 16 vCPUs (AMD EPYC).", "rev-vdW-DF2 single point on a slab in our DFT code, with a search for lower electronic states, 4 runs (128 to 158 atoms): 55 to 2,428 s each on 16 vCPUs (AMD EPYC).", "r²SCAN+rVV10 single point on a slab in our DFT code, with a search for lower electronic states, 2 runs (128 to 158 atoms): 196 to 288 s each on 16 vCPUs (AMD EPYC, Intel Xeon).", "optB88-vdW single point on a slab in our DFT code, with a search for lower electronic states, 2 runs (128 to 158 atoms): 63 to 1,672 s each on 16 vCPUs (AMD EPYC, Intel Xeon).", "RPBE single point on a slab in our DFT code, with a search for lower electronic states, 2 runs (128 to 158 atoms): 44 to 791 s each on 16 vCPUs (AMD EPYC).", "searches for saddles and their ends with a learned potential, and not DFT (158 atoms): 36 s on one shared H100.", "rev-vdW-DF2 force constants of an adsorbate by finite differences in our DFT code, 5 runs (158 atoms): 2,377 to 5,241 s each on 16 vCPUs (AMD EPYC, Intel Xeon)."]}